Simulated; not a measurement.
{"formula": "MgMnRuGa", "space_group": "F-43m", "property": "optical response and colour of a metal", "method": {"name": "r²SCAN", "program": "dft", "known_error": "In our tests on 21 metals, its reflectance near 633 nm missed the measured one by 4 percentage points in the median, but by 19 to 28 in copper, TiN and AuAl₂, and in an earlier test by 38 in VN."}, "notes": ["The spectrum is that of independent particles, without local fields or spin–orbit coupling. The free electrons' damping isn't calculated, but taken as 0.1 eV. The transitions between bands are smeared by 0.1 eV, and their lifetimes, which would smooth peaks and dips, are left out.", "A reflectance is a flat surface's at normal incidence, and the colour is that of its mirror reflection in daylight. They and ε are means over polarisations. The film is free-standing and has that mean ε, and the sunlight is AM1.5G. The sphere is far smaller than the wavelength, and a value for a range is a mean over photon energy. The dip is the lowest clear local minimum from 390 to 750 nm, and its place is only rough.", "These are the figures of the magnetic order that is given, and can change much with that order. The plasma energy and colour can be far off if the moments are false. Its magnetic order, with its orbitals, has less symmetry than the structure, and so adds to any difference between polarisations. Domains, or warmth, would average that part out.", "The lowest plasmon is taken as the first energy at which ε₁ rises through zero with an ε₂ under 2, or under 5 if that zero is sharp. The strongest peak of energy loss can lie far higher. Over 8 eV ε₁ often grazes zero, so the plasmon can be many eV wide, and another zero could have counted. Its energy hasn't been tested against measurement.", "The remaining notes are on the crystal's structure and ground state.", "r²SCAN can give a metal moments that are too large, or that the real one lacks, and can choose the wrong order."], "caution": "The crystal's structure or ground state is in some doubt; see the notes after the results.", "values": {"unscreened_plasma_energy_of_free_electrons_eV": 4.35, "polarisation_of_plasmon_and_onset": "in the direction in which the crystal conducts best", "lowest_plasmon_eV": 17.51, "interband_onset_eV": null, "reflectance_percent": {"450 nm": 55, "550 nm": 56, "633 nm": 54, "650 nm": 53}, "permittivity_at_633_nm": {"ε1": 3.0, "ε2": 23}, "dip_in_reflectance": {"wavelength_nm": 700, "reflectance_percent": 50}, "interband_ε2": {"0.5 eV": 18, "0.75 eV": 20, "1 eV": 32, "1.25 eV": 29, "1.5 eV": 24, "2 eV": 22, "3 eV": 9.8, "5 eV": 7.8}, "colour_CIELAB": {"L*": 80, "a*": -4, "b*": 1, "C*": 4}, "sunlight_absorbed_by_an_opaque_piece_percent": 43, "daylight_through_a_10_nm_film_percent": 21, "width_of_hyperbolic_range_eV": null, "absorption_of_a_small_sphere_in_water_um2_per_um3": {"400 to 700 nm": 17, "700 to 1350 nm": 5.7}, "mean_interband_ε2_from_800_to_2500_nm": 25}, "structure": {"cell": {"a": 6.138}, "sites": [["Mg", "4a", 0, 0, 0], ["Mn", "4c", 0.25, 0.25, 0.25], ["Ru", "4d", 0.75, 0.75, 0.75], ["Ga", "4b", 0.5, 0.5, 0.5]], "relaxed_in": "r²SCAN", "starting_structure": "a calculated one from the Open Quantum Materials Database"}, "ground_state": {"method": "r²SCAN", "program": "dft", "energy_above_hull_meV_per_atom": 40, "magnetic_order": "antiferromagnetic"}, "notes_on_the_results": {"notes": ["The free electrons' plasma energy is 4.35 eV (5.0 at 35° from a, 5.0 at 45° from b and 2.7 at 55° from b). The plasmon is given for light polarised in the direction in which the crystal conducts best. That polarisation's ε₁ first rises through zero at 0.86 eV, but with an ε₂ of 21 that is too damped to count as a plasmon. The lowest zero that is sharp, or has little loss, is the plasmon at 17.51 eV.", "Up to 8 eV, the mean ε₂ of the transitions between bands has a local peak of 31 at 1.0 eV. For light polarised in the direction in which the crystal conducts best, the ε₂ of the transitions between bands is already over 1 at 0.3 eV, the lowest energy that is looked at, so no onset is given. A clear window, in which it stays under 1 just above the plasmon, is looked for only where the plasmon lies under 5 eV.", "The absorption of a small sphere of it in water has no strong, clear peak between 0.5 and 5 eV, but rises to 51 μm² per μm³ by 5 eV. The sphere's plasmon needs ε₁ near −3.5 and a small ε₂.", "From 7.30 eV to 7.71 eV, ε₁ is negative for one polarisation and positive for another, and that is the widest of several such stretches. But to count as hyperbolic it has to be larger in size than ε₂ in both, and no such range is 0.05 eV wide. Within that stretch it comes nearest at 7.60 eV, where ε is −0.65 + 7.3i at 55° from b and 0.60 + 6.5i at 44° from c.", "The order of its spins splits polarisations that the structure makes alike, so its contrast between polarisations and any hyperbolic range may owe something to that order, and aren't given as values.", "The remaining notes are on the crystal's structure and ground state.", "In its magnetic order, a distortion strains the crystal by up to 0.6%, which is averaged out in the structure that is given."]}, "run_times": {"this_property": ["r²SCAN single point with independent-particle optics (8 atoms, 864 k-points, 111 bands, k·p interpolation between the k-points, spin-polarised): 79 s on 16 vCPUs (Intel Xeon)."]}}